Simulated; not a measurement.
{"formula": "Cr3SeI6Br", "space_group": "P3m1", "property": "magnetic ground state among collinear orders", "method": {"name": "r²SCAN+U+rVV10 (U = 1 eV on Cr)", "program": "dft", "known_error": "On oxides and halides with a U in our tests, it told rightly whether a magnet has a net moment or is an antiferromagnet in 158 of 184, missed measured ordered moments by 0.3 μB on average, and gave an order to 10 of 11 that really have none. Its competing phases and elements may have used any of our builds. Put on one zero, their energies agreed within 0.13 meV per atom in nine of ten, but about one magnetic run in fifty ended in another state."}, "notes": ["The moments are spins alone, and a site's is that within a sphere whose radius is about 0.4 of its atom's shortest bond.", "A label such as I1 counts that element's sites, in the structure's order.", "The values with spin–orbit coupling rest on a further run, with no atom moved and the spins started along c. All the others leave it out.", "In our tests on five chlorides and bromides, the gap in r²SCAN with a U was up to 1.5 eV too narrow.", "With spin–orbit coupling a gap in r²SCAN+U+rVV10 is usually too narrow, so it needn't be nearer the real one than the gap without."], "caution": "Some of these results are doubtful; see the notes after them.", "values": {"magnetic_order": "ferromagnetic", "kind_of_order_is_decided_in_this_method": false, "net_moment_μB_per_formula_unit": 9.0, "magnetisation_T": 0.31, "site_moments_μB": {"Cr": 3.11, "Se": -0.28, "I1": -0.1, "I2": -0.11, "Br": -0.05}, "with_spin_orbit": {"sizes_of_spin_moments_μB": {"Cr": 3.12, "Se": 0.28}, "net_spin_moment_μB_per_formula_unit": 9.05}, "without_it_on_the_same_k_points": {"sizes_of_spin_moments_μB": {"Cr": 3.11, "Se": 0.28}, "net_spin_moment_μB_per_formula_unit": 9.0}, "list_of_orders": [{"order": "parallel spins", "energy_meV_per_magnetic_atom": 0}, {"order": "spins opposed in none of the Cr–Cr pairs at 3.78 Å, none at 3.96 Å and all at 6.48 Å", "energy_meV_per_magnetic_atom": 0.2}, {"order": "spins opposed in none of the Cr–Cr pairs at 3.78 Å, 2/3 at 3.96 Å and none at 6.48 Å", "energy_meV_per_magnetic_atom": 7.4}, {"order": "spins opposed in none of the Cr–Cr pairs at 3.78 Å, 2/3 at 3.96 Å and all at 6.48 Å", "energy_meV_per_magnetic_atom": 10.8}]}, "structure": {"cell": {"a": 7.745, "c": 6.482}, "sites": [["Cr", "3d", 0.1627, 0.8373, 0], ["Se", "1a", 0, 0, 0.1936], ["I", "3d", 0.4986, 0.5014, 0.2432], ["I", "3d", 0.8353, 0.1647, 0.7496], ["Br", "1b", "1/3", "2/3", 0.7872]], "relaxed_in": "r²SCAN+U+rVV10 (U = 1 eV on Cr)", "starting_structure": "a calculated one, made by putting other elements into a structure from the Materials Project or the Crystallography Open Database and relaxing it with the learned potential PET-OMat"}, "ground_state": {"method": "r²SCAN+U+rVV10", "program": "dft", "energy_above_hull_meV_per_atom": 34}, "notes_on_the_results": {"notes": ["By their coarse meshes of k-points, the list's energies can be several meV off.", "The magnetic order is undecided, since the lowest states are too close to rank with confidence. One of them has opposed spins and no net moment, and the values are for another.", "This is the lowest state found from 13 collinear starts. The list's distances and energies, per Cr, are from rougher runs with fewer k-points, on the structure relaxed from parallel spins. With the two compared states relaxed and with the full k-points, the best other state lies 0.2 meV per Cr higher. The gap depends on the order: in r²SCAN+U+rVV10 and on the same k-points, another state, with opposed spins and no net moment, has a gap that is 0.19 eV wider. The list leaves out further states, from +45 up."]}}